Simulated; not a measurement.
{"formula": "Ca2Fe7O11", "space_group": "C2/m", "property": "surface energy and band edges", "of": {"face": "(0 0 1)", "terminations": ["O, with Fe at 0.28 Å beneath it as cut", "CaO, with O at 1.46 Å and Fe at 1.80 Å beneath it as cut"]}, "method": {"name": "r²SCAN on a slab, with HSE06 for the band edges that are marked so", "program": "dft", "known_error": "Magnets with a gap are untested, and on ten faces of other crystals ionisation energies were on average 0.8 eV too low in r²SCAN and 0.4 eV off in HSE06, and up to 1.7 and 1.1 too low."}, "notes": ["The slab was started in the crystal's magnetic order, and no other was tried at the face.", "The moments are sizes, for each element's outermost atoms, however deep those lie. Each is within a sphere whose radius is about 0.4 of its atom's shortest bond, so a change in that bond at the face changes the value by that alone.", "The cut breaks 20.0 Ca–O (2.37 to 2.75 Å) and 6.7 Fe–O (1.89 Å) bonds per nm², for the two new faces together.", "The slab's two sides differ, so its energy and stress are their means, and any pair of numbers is in the order of the terminations.", "The slab's atoms weren't shaken in DFT, so any distortion that orders the orbitals at the face may have been missed. In our tests with a U on six faces whose ions have a choice of orbitals, shaking lowered two surface energies, by 12 and 23%.", "The slab is bare and stoichiometric. A learned potential (PET-OMat) chose its cut and starting positions, from which r²SCAN relaxed it, with its middle held. A reconstruction may have been missed.", "The remaining notes are on the crystal's structure and ground state.", "r²SCAN can choose the wrong magnetic order, or give one to a crystal that really has none.", "r²SCAN puts the magnetic metals Cr, Fe and Co too low in energy beside many of their compounds, so this crystal's energy above the hull may be too high."], "caution": "Some of these results are doubtful; see the notes after them.", "values": {"mean_surface_energy_J_per_m2": 1.4, "ionisation_energy_eV": [4.95, 2.43], "electron_affinity_eV": [4.64, 2.12], "ionisation_energy_hse06_eV": [5.51, 2.51], "electron_affinity_hse06_eV": [4.46, 1.46], "mean_tensile_surface_stress_averaged_over_directions_N_per_m": -0.7, "outer_atoms_move_out_from_slab_middle_A": [{"O": 0.06}, {"O": -0.03, "Ca": -0.24}], "moment_within_spheres_of_topmost_atoms_μB": [{"Fe": 3.33}, {"Fe": 3.49}], "their_moment_within_spheres_in_the_crystal_μB": [{"Fe": 3.63}, {"Fe": 3.51}]}, "structure": {"cell": {"a": 9.741, "b": 3.08, "c": 14.153, "beta": 99.66}, "sites": [["Ca", "4i", 0.4305, 0, 0.7769], ["Fe", "2a", 0, 0, 0], ["Fe", "4i", 0.1215, 0, 0.4461], ["Fe", "4i", 0.283, 0, 0.0999], ["Fe", "4i", 0.3512, 0, 0.3544], ["O", "2d", 0, 0.5, 0.5], ["O", "4i", 0.0101, 0, 0.6699], ["O", "4i", 0.0689, 0, 0.88], ["O", "4i", 0.2453, 0, 0.5828], ["O", "4i", 0.2483, 0, 0.2276], ["O", "4i", 0.3462, 0, 0.9532]], "relaxed_in": "r²SCAN", "starting_structure": "a calculated one from the Materials Project", "slab": {"atoms": 80, "thickness_A": 27.9, "surface_cell": {"a": 5.11, "b": 6.16, "gamma": 107.5}}}, "ground_state": {"method": "r²SCAN", "program": "dft", "energy_above_hull_meV_per_atom": 30, "magnetic_order": "antiferromagnetic"}, "notes_on_the_results": {"notes": ["In r²SCAN+U (U = 2.5 eV on Fe) the crystal has a gap of 0.42 eV. Here it's relaxed and cut without the U, which our slabs keep only for closed shells, or for magnets with a clear gap. The slab's d or f electrons may still have settled in other orbitals than the crystal's, which isn't checked directly.", "Another cut of this face gives 1.27 J/m², as the mean of its two sides.", "Another cut of this face gives 1.41 J/m².", "The remaining notes are on the crystal's structure and ground state.", "In its magnetic order, a distortion shifts atoms by up to 0.02 Å, which is averaged out in the structure that is given.", "Without a U, the gap in r²SCAN of a compound with moments on an open d shell can be several times too narrow."]}, "run_times": {"this_property": ["The learned potential PET-OMat, first guess at the structure, which DFT may not use (40 atoms): 13 s on 4 vCPUs (AMD EPYC).", "The learned potential PET-OMat, screening and relaxations of candidate slabs, 6 runs: from 11 s (at most 96 atoms) to 12 min (at most 200 atoms, 12 faces) on 16 vCPUs (AMD EPYC), summing to 22 min.", "r²SCAN single point, 28 runs (spin-polarised): from 24 s (40 atoms, 12 k-points, cell with vacuum) to 23 min (120 atoms, 44 k-points, cell with vacuum) on 16 vCPUs (AMD EPYC), summing to 2.2 h.", "r²SCAN single point, 5 runs (24 k-points, spin-polarised, cell with vacuum): from 11 min (160 atoms) to 32 min (240 atoms) on 32 vCPUs, summing to 1.8 h.", "r²SCAN relaxation in a fixed cell, 13 runs (spin-polarised, cell with vacuum): from 63 s (40 atoms, 20 k-points, 6 steps) to 32 min (160 atoms, 6 k-points, 16 steps) on 16 vCPUs (AMD EPYC), summing to 1.9 h.", "r²SCAN relaxation in a fixed cell, 4 runs (spin-polarised, cell with vacuum): from 14 min (160 atoms, 12 k-points, 7 steps) to 46 min (240 atoms, 12 k-points, 10 steps) on 32 vCPUs, summing to 1.8 h.", "r²SCAN single point with band energies (240 atoms, 24 k-points, bands at 14 k-points, spin-polarised, cell with vacuum): 32 min on 32 vCPUs (AMD EPYC).", "r²SCAN single point with band energies, 7 runs (spin-polarised): from 17 s (40 atoms, 50 k-points, bands at 1 k-point) to 21 min (120 atoms, 44 k-points, bands at 22 k-points, cell with vacuum) on 16 vCPUs (AMD EPYC), summing to 50 min.", "HSE06 single point with band energies (40 atoms, 24 k-points, bands at 4 k-points, spin-polarised): 80 s on 32 vCPUs (AMD EPYC).", "HSE06 single point, 5 runs (spin-polarised, cell with vacuum): from 3.4 min (40 atoms, 12 k-points) to 27 min (80 atoms, 8 k-points) on 16 vCPUs (AMD EPYC), summing to 71 min.", "Together these used 235 vCPU-hours.", "These runs were for 7 cuts of its faces together."]}}